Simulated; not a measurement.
{"material": "amorphous Si₇₈C₁₃N₉ at 2.483 g/cm³", "family": "covalent amorphous films", "design": {"base": "Si", "second": "C", "second_percent": 13, "third": "N", "third_percent": 9, "fourth": null, "fourth_percent": 0, "packing": 101}, "nominal_atomic_percent": {"C": 13.0, "N": 9.0, "Si": 78.0}, "method": "One cell of this glass, which learned potentials quenched from the melt and DFT then relaxed. One cell's values scatter about the glass's. Springs hindered gas molecules from forming while it was hot, and where there is Si they also hinder any O from bonding to C or H. The density is an input. So fast a quench leaves far more dangling bonds than a real film has, and the composition may really crystallise or unmix. VASP then calculated the cells in r²SCAN+rVV10 at one k-point, without spin. A learned potential proposes how the ions follow a strain or a field, and directions in which it slides are pinned. That can leave one cell's modulus a fifth too high. The moduli are Voigt's averages, an upper bound. Neighbours are counted within 0.4 Å of the sum of their covalent radii but not across four-membered rings, and their means are over the atoms other than hydrogen. The mean bond length averages each kind of bond's median, and leaves out bonds to hydrogen. The formation energy is from the elements' crystals and molecules, with no correction. The electrons' responses are plain r²SCAN's. The spectrum is of independent electrons on a finer mesh, with the empty bands raised by HSE06's shift. The index is at 633 nm, from ε∞ in a finite field, with that spectrum's dispersion.", "check_against_measurements": {"summary": "Against measurements on deposited films, at their measured densities, this method's mean error, and its root-mean-square error in a change, were: Young's modulus 15% high and 31% (9 cases, and 4 with no value); index 31% high and 76% (10 cases, and 7 with no value); dielectric constant κ 4% low and 23% (13 cases, and 1 with no value). Over amorphous materials of all sorts, they were 1% high and 2% for 50 bond lengths, and 1% high and 13% for 53 coordination numbers. The index did no better than predicting no change. No formation energy or thermal conductivity was compared.", "properties": {"Young's modulus": {"bar": "missed, with an error in a change of 31%, against a bar of 22% and 143% for predicting no change", "least_change_taken_as_resolved": "37%"}, "dielectric constant κ": {"bar": "missed, with an error in a change of 23%, against a bar of 15% and 40% for predicting no change", "least_change_taken_as_resolved": "27%"}, "mean bond length": {"bar": "missed, with an error in a change of 2.7% among films, against a bar of 2% and 22% for predicting no change", "least_change_taken_as_resolved": "4%"}, "mean coordination number": {"bar": "missed, with an error in a change of 13% (15% among films), against a bar of 10% and 69% for predicting no change", "least_change_taken_as_resolved": "17%"}}, "failed": {"refractive index": "an error in a change of 76%, against a bar of 3.5% and 18% for predicting no change"}}, "atoms_in_the_cell": {"C": 13, "N": 10, "Si": 79}, "density_g_per_cm3": 2.483, "youngs_modulus_gpa": 152.172, "mean_coordination": 3.804, "mean_bond_length_angstrom": 2.169, "formation_energy_ev_per_atom": 0.036, "pressure_gpa": -3.546, "bulk_modulus_gpa": 84.888, "shear_modulus_gpa": 63.34, "hse06_gap_between_levels_at_gamma_ev": 0.446, "failures": ["It gave no response to a field. Its gap in r²SCAN is under 0.25 eV, which is too narrow for a finite field."], "structure_from_the_learned_potential": {"cubic_cell_side_angstrom": 11.892, "positions_angstrom": {"C": [[7.776, 11.23, 8.885], [9.952, 0.876, 10.516], [11.573, 7.519, 7.793], [11.294, 10.122, 5.897], [0.54, 4.878, 9.252], [9.209, 8.615, 4.196], [2.313, 9.08, 4.009], [8.797, 8.566, 7.37], [8.382, 11.124, 5.92], [11.561, 7.686, 10.695], [6.743, 6.851, 8.758], [10.656, 10.283, 8.916], [2.581, 6.806, 8.077]], "N": [[11.814, 7.42, 4.978], [8.775, 8.71, 10.322], [6.097, 9.458, 7.281], [6.874, 7.25, 5.697], [1.461, 9.405, 9.25], [9.518, 6.13, 9.386], [9.615, 6.143, 6.027], [10.802, 10.36, 11.728], [0.637, 5.1, 6.338], [1.763, 9.033, 6.516]], "Si": [[2.642, 7.744, 2.62], [10.652, 7.463, 3.701], [8.575, 7.62, 5.745], [5.323, 5.638, 0.195], [5.026, 7.146, 2.347], [0.964, 1.306, 0.79], [7.774, 10.176, 10.487], [9.705, 10.401, 4.886], [3.078, 6.87, 9.897], [9.344, 1.468, 1.758], [9.492, 5.441, 3.116], [6.329, 0.607, 9.122], [10.333, 2.729, 10.589], [3.531, 3.651, 8.623], [11.233, 6.451, 9.31], [0.983, 0.558, 3.024], [3.532, 3.433, 2.817], [4.641, 10.37, 6.974], [0.534, 5.014, 0.924], [5.94, 3.042, 3.06], [1.716, 5.136, 7.806], [10.757, 3.552, 3.641], [0.149, 2.944, 9.026], [3.197, 2.215, 0.701], [3.79, 3.904, 11.038], [0.837, 4.363, 4.713], [8.477, 7.548, 9.018], [11.125, 6.903, 0.457], [7.459, 4.627, 4.112], [1.412, 8.229, 7.952], [4.717, 0.425, 0.554], [7.83, 0.904, 5.512], [2.348, 1.024, 6.245], [6.246, 1.763, 7.095], [0.091, 8.352, 2.004], [11.189, 2.937, 1.01], [8.924, 6.616, 1.198], [11.353, 6.433, 6.302], [9.574, 2.602, 5.574], [0.724, 8.946, 5.166], [1.982, 5.355, 2.826], [6.173, 9.139, 1.797], [10.537, 11.784, 3.088], [8.637, 0.203, 11.71], [8.59, 4.702, 6.232], [4.642, 0.533, 5.914], [7.596, 4.974, 0.163], [7.39, 2.855, 1.197], [11.567, 11.849, 11.092], [3.271, 8.906, 5.681], [7.717, 10.153, 7.311], [7.16, 5.005, 8.195], [8.71, 4.618, 9.955], [8.491, 8.739, 2.371], [4.021, 11.571, 9.04], [1.749, 5.029, 10.779], [5.372, 3.902, 7.235], [3.892, 6.881, 6.705], [0.361, 11.636, 6.722], [1.439, 8.423, 10.702], [0.542, 10.899, 9.01], [2.248, 9.393, 0.8], [5.813, 9.241, 11.321], [3.896, 10.561, 11.182], [10.572, 9.137, 7.461], [5.952, 0.861, 4.001], [5.963, 6.298, 4.466], [2.423, 1.624, 8.545], [10.442, 9.221, 10.45], [5.469, 7.13, 10.251], [6.605, 1.349, 11.401], [1.999, 2.339, 4.342], [10.443, 10.027, 1.525], [4.981, 11.126, 2.544], [6.024, 7.706, 7.185], [10.791, 1.552, 7.342], [2.584, 10.597, 2.893], [9.579, 0.012, 8.859], [4.27, 4.967, 5.436]]}}, "structure_relaxed_by_dft": {"cubic_cell_side_angstrom": 11.892, "positions_angstrom": {"C": [[7.783, 11.228, 8.889], [9.969, 0.86, 10.522], [11.558, 7.515, 7.8], [11.272, 10.127, 5.914], [0.545, 4.873, 9.252], [9.189, 8.61, 4.199], [2.273, 9.12, 4.022], [8.777, 8.565, 7.37], [8.372, 11.133, 5.922], [11.588, 7.677, 10.69], [6.737, 6.865, 8.762], [10.663, 10.277, 8.918], [2.58, 6.816, 8.1]], "N": [[11.79, 7.428, 4.992], [8.793, 8.696, 10.319], [6.083, 9.466, 7.286], [6.828, 7.255, 5.688], [1.482, 9.406, 9.252], [9.522, 6.122, 9.391], [9.588, 6.153, 6.031], [10.849, 10.348, 11.742], [0.618, 5.097, 6.334], [1.736, 9.038, 6.534]], "Si": [[2.467, 7.77, 2.635], [10.614, 7.413, 3.73], [8.539, 7.635, 5.748], [5.315, 5.608, 0.171], [5.005, 7.128, 2.286], [0.987, 1.3, 0.769], [7.803, 10.167, 10.48], [9.694, 10.401, 4.897], [3.076, 6.89, 9.93], [9.335, 1.43, 1.773], [9.435, 5.424, 3.098], [6.346, 0.617, 9.122], [10.317, 2.72, 10.572], [3.527, 3.637, 8.614], [11.239, 6.447, 9.305], [1.006, 0.572, 3.011], [3.549, 3.399, 2.786], [4.645, 10.392, 6.945], [0.577, 5.017, 0.913], [5.944, 3.022, 3.057], [1.722, 5.143, 7.799], [10.739, 3.6, 3.688], [0.16, 2.94, 9.021], [3.22, 2.188, 0.69], [3.779, 3.881, 11.025], [0.882, 4.364, 4.722], [8.478, 7.545, 9.009], [11.115, 6.838, 0.408], [7.407, 4.641, 4.099], [1.394, 8.219, 7.959], [4.78, 0.437, 0.56], [7.81, 0.917, 5.53], [2.344, 0.999, 6.239], [6.237, 1.788, 7.102], [0.084, 8.176, 2.028], [11.215, 2.94, 0.994], [8.919, 6.622, 1.183], [11.332, 6.436, 6.317], [9.553, 2.607, 5.59], [0.689, 8.965, 5.194], [2.023, 5.32, 2.861], [6.188, 9.144, 1.781], [10.574, 11.767, 3.108], [8.651, 0.16, 11.709], [8.552, 4.719, 6.228], [4.658, 0.552, 5.914], [7.599, 4.964, 0.176], [7.414, 2.855, 1.22], [11.603, 11.842, 11.091], [3.242, 8.937, 5.694], [7.704, 10.16, 7.314], [7.135, 5.011, 8.2], [8.705, 4.616, 9.958], [8.52, 8.744, 2.365], [4.04, 11.588, 9.003], [1.764, 5.034, 10.768], [5.353, 3.921, 7.224], [3.882, 6.921, 6.725], [0.361, 11.625, 6.731], [1.446, 8.456, 10.726], [0.552, 10.89, 9.022], [2.375, 9.546, 0.693], [5.852, 9.245, 11.307], [3.98, 10.606, 11.144], [10.557, 9.125, 7.469], [5.949, 0.842, 3.996], [5.886, 6.321, 4.477], [2.399, 1.614, 8.536], [10.46, 9.209, 10.451], [5.465, 7.142, 10.257], [6.65, 1.366, 11.402], [2.022, 2.347, 4.348], [10.561, 10.001, 1.543], [4.997, 11.115, 2.542], [5.999, 7.716, 7.204], [10.793, 1.551, 7.339], [2.594, 10.614, 2.882], [9.587, 0.001, 8.854], [4.191, 5.006, 5.445]]}}, "run_times": ["melt and quenches on learned NEPs in LAMMPS, and an anneal on PET-MAD-S 1.6, 6 runs (97 to 103 atoms): 2,913 to 3,531 s each on 4 vCPUs (AMD EPYC, Intel Xeon).", "r²SCAN+rVV10 relaxation in VASP, 6 runs (97 to 103 atoms): 449 to 983 s each on 16 vCPUs (AMD EPYC).", "r²SCAN response to a field in VASP, 2 runs (97 to 103 atoms): 754 to 913 s each on 16 vCPUs (Intel Xeon).", "r²SCAN+rVV10 force constants in VASP, 2 runs (97 to 103 atoms): 508 to 1,017 s each on 16 vCPUs (AMD EPYC).", "r²SCAN+rVV10 elastic constants in VASP, 6 runs (97 to 103 atoms): 752 to 1,444 s each on 16 vCPUs (AMD EPYC, Intel Xeon).", "HSE06 levels in VASP, 4 runs (97 to 103 atoms): 49 to 133 s each on 16 vCPUs (AMD EPYC).", "r²SCAN optical spectrum in VASP, 4 runs (97 to 103 atoms): 432 to 675 s each on 16 vCPUs (AMD EPYC, Intel Xeon).", "r²SCAN response to a field in VASP, with no result, 2 runs: 70 to 87 s each on 16 vCPUs (AMD EPYC, Intel Xeon)."]}